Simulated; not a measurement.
{"formula": "NaGaWO5", "space_group": "C2/c", "property": "Bader charges", "method": {"name": "r²SCAN, with Bader's analysis of the density", "program": "our DFT code", "known_error": "In our tests on over 100 crystals, our DFT code's and VASP's mean charges of an element differed by 0.01 e in the median, and by about 0.3 e at most, in perchlorates, where our DFT code's match a calculation with all the electrons."}, "notes": ["Sites are numbered by element in the order of the structure's list, and are given only where an element's atoms differ by 0.05 e or more.", "A Bader charge is not an oxidation state: in a salt it's usually smaller, and in an alloy it also counts how the atoms share the space.", "Our own script averages the atoms' charges, and gives any maximum of the density on a bond between two like atoms of a non-metal or metalloid to those atoms.", "The values leave out spin–orbit coupling.", "The remaining notes are on the crystal's structure and ground state.", "The gap in r²SCAN is typically 20 to 30% too narrow, by our tests."], "values": {"mean_charges_e": {"Na": 0.91, "Ga": 1.98, "W": 3.23, "O": -1.22}, "charges_of_unlike_sites_e": {"O1": -1.18, "O2": -1.24, "O3": -1.23}, "mean_basin_volumes_Å3": {"Na": 9.0, "Ga": 8.8, "W": 8.5, "O": 15.2}}, "structure": {"cell": {"a": 6.8, "b": 8.988, "c": 7.375, "beta": 114.93}, "sites": [["Na", "4e", 0, 0.3269, 0.25], ["Ga", "4e", 0, 0.6867, 0.25], ["W", "4a", 0, 0, 0], ["O", "4e", 0, 0.06, 0.25], ["O", "8f", 0.0975, 0.1953, 0.6031], ["O", "8f", 0.2078, 0.4408, 0.9133]], "relaxed_in": "r²SCAN", "starting_structure": "a calculated one from the Alexandria database"}, "ground_state": {"method": "r²SCAN", "program": "our DFT code", "energy_above_hull_meV_per_atom": 36, "magnetic_order": "none"}, "run_times": {"this_property": ["Our DFT code, r²SCAN single point with Bader charges (16 atoms, 192 k-points): 20 s on 16 vCPUs (Intel Xeon)."]}}